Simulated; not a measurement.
{"formula": "MnGeTeO6", "space_group": "P312", "property": "phonon spectrum", "method": {"name": "harmonic phonons by finite displacements in r²SCAN+U", "program": "The DFT code for the forces and phonopy 4.13 for the interpolation, with our own scripts for the force constants and sums", "known_error": "In our tests of r²SCAN on magnetic insulators, mostly with a U, the highest optical frequency at Γ, without any longitudinal shift, was typically 1% from the measured one and at worst 35% (17 crystals), and the entropy, which lacks the spins' part, up to 22% too low (4)."}, "notes": ["The force constants are from frozen waves at 6 distinct wavevectors, on a superlattice that is at least 10 Å across.", "In its magnetic state the force constants repeat in a cell 2 times the primitive one, in which modes are counted.", "The LO–TO splitting is from Born charges and ε∞ found by perturbation theory with PBEsol+U, on the crystal as relaxed in PBEsol+U, with a U of 3.9 eV on Mn, so the longitudinal modes and the highest frequency are less sure than the rest.", "The modes are counted in a larger cell than the crystal's primitive one, and each wave holds several of the crystal's own. So Γ, the zone's boundary and a wave that doubles the cell are here the larger cell's, and no frequency counts as the crystal's value at one of those.", "The sums over the modes are given whether or not the crystal survives to each temperature, and leave out anharmonicity, thermal expansion and the spins' part.", "An instability between the calculated wavevectors could be missed, as could a weak one to a uniform strain.", "The Debye temperature is that of a Debye spectrum with the same mean frequency, and can lie far from the usual one, which rests on the sound waves.", "The dispersion's lines are in the reciprocal axes of the conventional cell, and run from Γ up to the wave that doubles the cell in which modes are counted, so each point also has the modes that are folded onto it. A point with * is interpolated, which is least sure for the lowest branches, and can make a real mode imaginary. At ζ = 0 the longitudinal modes have their shift for that direction. The moments make some equivalent directions unlike. Each line is only one of those, and its indices don't say which.", "Wavevectors q are in the reciprocal axes of the conventional cell.", "The values leave out spin–orbit coupling.", "The remaining notes are on the crystal's structure and ground state.", "In our tests on oxides of divalent Mn or Ni, the gap in r²SCAN with a U was mostly too narrow, by up to 1.8 eV.", "r²SCAN+U can choose the wrong magnetic order, or give one to a crystal that really has none."], "values": {"has_imaginary_modes": false, "highest_frequency_cm-1": 737, "dispersion_in_the_larger_cell_cm-1": {"(ζ, 0, 0)": {"ζ = 0": [0, 0, 0, 92, 110, 148, 150, 158, 160, 167, 170, 183, 186, 222, 247, 261, 279, 279, 295, 305, 311, 316, 320, 335, 360, 360, 385, 387, 391, 432, 478, 482, 488, 503, 520, 534, 545, 577, 585, 612, 612, 613, 619, 642, 655, 659, 667, 669, 682, 695, 702, 708, 718, 730], "ζ = 1/4*": [57, 71, 100, 122, 132, 137, 144, 155, 165, 168, 171, 171, 176, 213, 242, 260, 267, 280, 287, 294, 309, 322, 336, 340, 346, 364, 367, 368, 402, 433, 484, 490, 495, 504, 519, 520, 546, 565, 589, 614, 614, 615, 622, 639, 650, 665, 665, 672, 680, 697, 705, 709, 718, 730], "ζ = 1/2": [92, 98, 110, 118, 127, 147, 148, 148, 150, 160, 171, 186, 222, 231, 247, 257, 261, 266, 280, 295, 305, 313, 316, 320, 331, 344, 376, 387, 413, 432, 482, 493, 501, 503, 518, 520, 539, 577, 585, 612, 616, 619, 626, 630, 650, 667, 669, 669, 682, 699, 708, 710, 718, 726]}, "(ζ, ζ, 0)": {"ζ = 0": [0, 0, 0, 92, 110, 148, 150, 158, 160, 167, 170, 183, 186, 222, 247, 261, 279, 279, 295, 305, 311, 316, 320, 335, 360, 360, 385, 387, 391, 432, 478, 482, 488, 503, 520, 534, 545, 577, 585, 612, 612, 613, 619, 642, 655, 659, 667, 669, 682, 695, 702, 708, 718, 730], "ζ = 1/3*": [98, 103, 119, 129, 137, 139, 143, 144, 145, 164, 167, 171, 204, 223, 240, 247, 254, 258, 300, 306, 316, 327, 333, 342, 344, 346, 352, 370, 416, 417, 475, 486, 489, 506, 519, 525, 536, 570, 585, 608, 610, 618, 623, 629, 655, 660, 668, 683, 686, 706, 709, 711, 715, 724], "ζ = 1/2": [73, 73, 98, 118, 127, 132, 147, 147, 147, 148, 171, 171, 224, 231, 243, 243, 257, 266, 280, 313, 331, 331, 344, 351, 351, 362, 362, 368, 376, 413, 459, 459, 493, 501, 518, 539, 548, 548, 595, 596, 596, 616, 626, 630, 648, 650, 669, 696, 699, 702, 702, 710, 726, 737]}, "(0, 0, ζ)": {"ζ = 0": [0, 0, 0, 92, 110, 148, 150, 158, 160, 167, 167, 186, 222, 228, 247, 261, 279, 279, 295, 305, 312, 316, 320, 335, 335, 360, 360, 387, 391, 432, 478, 478, 482, 503, 520, 534, 534, 577, 580, 585, 612, 613, 613, 619, 655, 667, 669, 682, 695, 695, 702, 708, 718, 721], "ζ = 1/4*": [47, 48, 90, 103, 106, 132, 153, 158, 159, 162, 165, 171, 228, 228, 244, 257, 259, 269, 291, 305, 317, 322, 334, 343, 349, 359, 365, 382, 383, 424, 459, 476, 489, 499, 526, 537, 547, 547, 586, 599, 609, 610, 613, 637, 646, 652, 668, 697, 699, 699, 701, 710, 720, 730], "ζ = 1/2": [73, 73, 98, 118, 127, 132, 147, 147, 147, 148, 171, 171, 224, 231, 243, 243, 257, 266, 280, 313, 331, 331, 344, 351, 351, 362, 362, 368, 376, 413, 459, 459, 493, 501, 518, 539, 548, 548, 595, 596, 596, 616, 626, 630, 648, 650, 669, 696, 699, 702, 702, 710, 726, 737]}}, "density_of_states": {"bin_width_cm-1": 40, "percent_of_modes": [0, 1, 6, 9, 7, 3, 7, 6, 9, 4, 3, 1, 7, 6, 3, 9, 7, 9, 3]}, "mean_frequency_cm-1": 406, "mean_frequency_by_element_cm-1": {"Mn": 165, "Ge": 282, "Te": 261, "O": 491}, "debye_temperature_of_the_mean_frequency_K": 779, "widest_gap_cm-1": 18, "branch_groups": [{"branches": 30, "range_cm-1": [0, 438], "kinetic_energy_percent": {"O": 46, "Mn": 20, "Ge": 17, "Te": 17}}, {"branches": 24, "range_cm-1": [456, 737], "kinetic_energy_percent": {"O": 92}}], "zero_point_energy_meV_per_atom": 75.5, "vibrational_free_energy_meV_per_atom": {"50 K": 75, "100 K": 74, "200 K": 67, "298 K": 53, "600 K": -23, "1000 K": -179}, "vibrational_entropy_J_per_K_mol_atoms": {"50 K": 0.8, "100 K": 3.6, "200 K": 10.4, "298 K": 16.7, "600 K": 31.1, "1000 K": 43.1}, "isochoric_heat_capacity_J_per_K_mol_atoms": {"50 K": 2.1, "100 K": 6.4, "200 K": 13.5, "298 K": 17.9, "600 K": 22.7, "1000 K": 24.1}, "isochoric_specific_heat_at_298_K_J_per_g_K": 0.458, "mean_on_site_force_constant_N_per_m": {"Mn": 99, "Ge": 440, "Te": 777, "O": 256}, "rms_displacement_along_one_axis_at_298_K_Å": {"Mn": 0.082, "Ge": 0.063, "Te": 0.058, "O": 0.075}, "rms_displacement_along_one_axis_at_0_K_Å": {"Mn": 0.045, "Ge": 0.034, "Te": 0.028, "O": 0.052}, "rms_displacement_by_axis_at_298_K_Å": {"Mn": {"c": 0.078, "perpendicular to c": 0.084}, "Ge": {"c": 0.073, "perpendicular to c": 0.057}, "Te": {"c": 0.065, "perpendicular to c": 0.054}, "O": {"c": 0.078, "perpendicular to c": 0.073}}}, "structure": {"cell": {"a": 5.012, "c": 4.697}, "sites": [["Mn", "1a", 0, 0, 0], ["Ge", "1d", "1/3", "2/3", 0.5], ["Te", "1f", "2/3", "1/3", 0.5], ["O", "6l", 0.0045, 0.3655, 0.7235]], "relaxed_in": "r²SCAN+U (U = 1.7 eV on Mn)", "starting_structure": "a calculated one from the Open Quantum Materials Database"}, "ground_state": {"method": "r²SCAN+U", "program": "dft", "energy_above_hull_meV_per_atom": 0, "magnetic_order": "antiferromagnetic"}, "notes_on_the_results": {"notes": ["At Γ the optical modes are at 92, 110, 148, 150, 158, 160, 167, 167, 170, 186, 222, 247, 261, 279 (×2), 295, 305, 311, 316, 320, 335 (×2), 360, 360, 387, 391, 432, 478, 478, 482, 503, 520, 534 (×2), 545, 577, 585, 612, 613, 613, 619, 642, 655, 667, 669, 682, 695, 695, 702, 708 and 718 cm⁻¹. That is without the field of a longitudinal wave, with which the highest is 730 cm⁻¹.", "On the zone's boundary, where a wave doubles the cell, the lowest mode at each point is 73 cm⁻¹ at q = (0, 0, 1/2), 81 cm⁻¹ at q = (1/4, 0, 1/4), 92 cm⁻¹ at q = (1/2, 0, 0), 99 cm⁻¹ at q = (1/4, 1/4, 1/4) and 106 cm⁻¹ at q = (1/2, −1/4, 1/4). The softest has 44% of its kinetic energy on Te, 31% on O and 25% on Ge, and moves the atoms mostly perpendicular to c.", "The forces are those of its calculated antiferromagnetic order at 0 K."]}, "run_times": {"this_property": ["r²SCAN+U single point, 252 runs (spin-polarised): from 27 s (36 atoms, 64 k-points) to 2.9 min (72 atoms, 32 k-points) on 16 vCPUs, summing to 5.8 h.", "PBEsol+U single point, 2 runs (36 atoms, spin-polarised): 18 s (30 k-points) and 41 s (120 k-points) on 16 vCPUs (AMD EPYC).", "PBEsol+U relaxation (36 atoms, 30 k-points, spin-polarised, 6 steps): 28 s on 16 vCPUs (AMD EPYC).", "PBEsol+U single point with band energies, 3 runs (36 atoms, 120 k-points, spin-polarised): from 49 s (bands at 15 k-points) to 76 s (bands at 43 k-points) on 16 vCPUs, summing to 3.0 min.", "PBEsol+U DFPT permittivity and Born charges with their ground state (36 atoms, 36 k-points, further k-points of its own for the field's response, spin-polarised): 1.9 min on 16 vCPUs (AMD EPYC).", "phonopy, phonon spectrum and thermal properties from given force constants (18 atoms): 7 s on 4 vCPUs (AMD EPYC).", "phonopy, phonon density of states from given force constants (18 atoms): 4 s on 4 vCPUs (AMD EPYC).", "phonopy, phonon dispersion from given force constants (18 atoms): 3 s on 4 vCPUs (AMD EPYC).", "Together these used 95 vCPU-hours."]}}